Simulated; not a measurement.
{"formula": "HgCl2", "space_group": "Pnma", "property": "the band gap as a Kohn–Sham gap plus an explicit derivative discontinuity", "method": {"name": "the GLLB-SC potential, starting from the crystal as relaxed in r²SCAN+rVV10", "program": "GPAW 26.7.0", "run_in": "GLLB-SC", "in_general": "Kuisma and colleagues' potential (2010) models exact exchange, and jumps when an electron is added. It runs self-consistently on the ground state's structure, in any antiferromagnetic order, without spin–orbit coupling. Against measured gaps (Tran and Blaha's list, 2017), at measured cells, ours err by 0.35 eV without bias for 29 common s–p semiconductors. They average 0.8 eV too high for 19 wide-gap insulators, and 0.9 too low for four copper(I) compounds. GPAW gives the levels and the discontinuity, and our own scripts find the band edges. Any check in JDFTx uses pseudopotentials from an atomic solver of our own, since it can't read GPAW's files."}, "structure": {"cell": {"a": 12.642, "b": 5.863, "c": 4.269}, "sites": [["Hg", "4c", 0.1249, 0.25, 0.0462], ["Cl", "4c", 0.2676, 0.25, 0.3831], ["Cl", "4c", 0.4833, 0.25, 0.7941]], "relaxed_in": "r²SCAN+rVV10", "starting_structure": "a measured one from the Crystallography Open Database"}, "values": {"band_gap_in_GLLB-SC_in_eV": 4.79, "excess_of_the_least_direct_gap_over_the_band_gap_in_GLLB-SC_in_eV": 0}, "notes_on_the_results": {"notes": ["Band gap in GLLB-SC, by GPAW, on the structure that r²SCAN+rVV10 gave: 4.79 eV, direct, at Γ.", "The Kohn–Sham levels lie 3.37 eV apart, and the derivative discontinuity raises the empty ones by 1.42 eV.", "Band gap in r²SCAN+rVV10 itself, by our DFT code in the ground state: 3.16 eV, direct, at Γ."]}, "run_times": {"this_calculation": ["GPAW, GLLB-SC ground state and band-edge search (12 atoms, 32 k-points): 3.7 min on 16 vCPUs (AMD EPYC)."]}}